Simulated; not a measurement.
{"formula": "AlCr3VS8", "space_group": "R3m", "property": "band gap and magnetic moments under pressure", "method": {"name": "r²SCAN, from cells of slightly less and more volume with the shape and atoms relaxed, at 0 K", "program": "dft", "known_error": "In our tests of r²SCAN on nine mostly stiff crystals without moments, the gap's dE/d ln V was on average 1.0 eV from the measured one and its dE/dP 7 meV per GPa, though a soft crystal's error per GPa can be many times that, and those tests say nothing of a magnet's slopes."}, "notes": ["The remaining notes are on the crystal's structure and ground state.", "r²SCAN can choose the wrong magnetic order, or give one to a crystal that really has none."], "caution": "Some of these results are doubtful; see the notes after them.", "values": {"gap_slope_with_pressure_meV_per_GPa": -9.8, "gap_slope_with_log_volume_eV": 0.67, "least_direct_gap_slope_with_log_volume_eV": 0.67, "log_moment_slope_with_log_volume": 0.45, "hydrostatic_bulk_modulus_GPa": 68.3}, "structure": {"cell": {"a": 6.978, "c": 16.875}, "sites": [["Al", "3a", 0, 0, 0], ["Cr", "9b", 0.1568, 0.8432, 0.4587], ["V", "3a", 0, 0, 0.6041], ["S", "3a", 0, 0, 0.3776], ["S", "3a", 0, 0, 0.8659], ["S", "9b", 0.1547, 0.8453, 0.7087], ["S", "9b", 0.1701, 0.8299, 0.2054]], "relaxed_in": "r²SCAN", "starting_structure": "a calculated one, made by putting other elements into a structure from the Materials Project or the Crystallography Open Database and relaxing it with the learned potential PET-OMat"}, "ground_state": {"method": "r²SCAN", "program": "dft", "energy_above_hull_meV_per_atom": 6, "band_gap_eV": 0.51, "magnetic_order": "antiferromagnetic"}, "notes_on_the_results": {"notes": ["With 2% less and more volume (steps of 0.02 in ln V), and the shape and atoms relaxed, in the same magnetic order, the pressure changes by +1.42 and −1.31 GPa, which is a bulk modulus of 68.3 GPa. Each 1% of volume changes a by 0.34% and c by 0.32%.", "The r²SCAN gap changes by −14 meV when squeezed and by +13 meV when stretched, so dE/d ln V is 0.67 eV and dE/dP is −9.8 meV per GPa.", "The gap stays direct, so the least direct gap has nearly the same slope.", "The integral of the spin density's size, which is 0.83 μB per atom, changes by −0.92% when squeezed and by +0.87% when stretched, so d ln m/d ln V is 0.45.", "A slope of under 1 eV in the volume is within the method's error, so even its sign is unsure.", "The remaining notes are on the crystal's structure and ground state.", "In its magnetic order, a distortion strains the crystal by up to 0.5% and shifts atoms by up to 0.03 Å, which is averaged out in the structure that is given.", "Without a U, the gap in r²SCAN of a compound with moments on an open d shell can be several times too narrow."]}, "run_times": {"this_property": ["r²SCAN relaxation in a fixed cell, 7 runs (26 atoms, 96 k-points, spin-polarised): from 54 s (1 step) to 3.0 min (6 steps) on 16 vCPUs (AMD EPYC), summing to 16 min.", "r²SCAN single point with band energies, 3 runs (26 atoms, 96 k-points, spin-polarised): from 41 s to 53 s (both of those: bands at 32 k-points) on 16 vCPUs (AMD EPYC), summing to 2.4 min.", "Together these used 4.8 vCPU-hours."]}}